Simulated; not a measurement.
{"formula": "NaPr(SeO4)2", "space_group": "P-1", "property": "point defect", "of": {"defect": "Na on Pr's site"}, "method": {"name": "HSE06 supercell at one k-point, with the atoms held where r²SCAN left them after a search in PBEsol, and corrected for its size", "program": "VASP 6.6.1, with our DFT code for the band gap and the permittivities, and pydefect 0.10.1 for the correction", "known_error": "This sort of defect wasn't checked systematically, but donors' levels deeper than 0.1 eV were 0.3 eV from measured ones on average, and anion vacancies' 0.5 eV; it binds localised holes less deeply than our study in r²SCAN, by up to 2 eV in the widest gaps."}, "notes": ["Charges from +4 to −2 were calculated, in a supercell of 72 atoms whose images lie 9.7 Å apart. There, at one mean-value k-point, away from Γ, VASP relaxed 27 defect structures with PBEsol, and then, with r²SCAN, the best at each charge that the defect held. A relaxation stops, often at its first step in the second functional, once it is predicted to gain under 4 meV more in the first or 8 meV in the second, and that gain is counted. One that runs out of steps may have up to 50 meV left. The size correction (after Kumagai and Oba) uses a static permittivity of 6.9 to 9.5 by axis.", "A real Pr ion may take a hole itself, and turn tetravalent, so a state or level that has holes on other atoms may not be real.", "Only the nearest neighbours are listed, so longer bonds may be left out.", "The remaining notes are on the crystal's structure and ground state.", "Pr is calculated as trivalent, with its 4f electrons held in the core, so their moment and levels are left out. Its PAW file is pslibrary's, regenerated with an added f projector that was set by agreement with VASP.", "Pr's filled 4f level can really lie above the anions' bands, and narrow the gap greatly.", "The gap in r²SCAN is usually too narrow, unless a real 4f level lies inside it."], "caution": "Some of these results are doubtful; see the notes after them.", "structure": {"cell": {"a": 6.611, "b": 7.158, "c": 7.382, "alpha": 80.85, "beta": 82.91, "gamma": 89.58}, "sites": [["Na", "2i", 0.0723, 0.1915, 0.2171], ["Pr", "2i", 0.3566, 0.694, 0.3009], ["Se", "2i", 0.1339, 0.3146, 0.7162], ["Se", "2i", 0.4274, 0.7856, 0.7883], ["O", "2i", 0.0058, 0.8534, 0.3381], ["O", "2i", 0.0327, 0.5161, 0.2613], ["O", "2i", 0.2575, 0.2443, 0.8932], ["O", "2i", 0.2725, 0.7972, 0.9784], ["O", "2i", 0.2859, 0.7865, 0.6201], ["O", "2i", 0.3213, 0.3871, 0.5481], ["O", "2i", 0.4096, 0.0356, 0.2593], ["O", "2i", 0.4358, 0.4052, 0.1812]], "relaxed_in": "r²SCAN", "starting_structure": "a calculated one from the Materials Project"}, "values": {"host_band_gap_eV": 5.78, "stable_charges": [0, -1, -2], "further_charges_may_be_stable": true, "transition_levels": [{"charges": "0/-1", "above_valence_band_eV": null, "below_conduction_band_eV": null}, {"charges": "-1/-2", "above_valence_band_eV": 1.5, "below_conduction_band_eV": 4.28}]}, "ground_state": {"method": "r²SCAN", "program": "our DFT code", "energy_above_hull_meV_per_atom": 0, "magnetic_order_without_4f_moments": "none"}, "notes_on_the_results": {"notes": ["VASP then ran HSE06 on two of the defect's structures and on the perfect cell, with the atoms held. Those are the states that were stable in r²SCAN or might become so, and the hybrid hasn't tested any other charge. The valence-band top is the perfect cell's highest level, moved by r²SCAN's step from its k-point to the true top, and the gap of 5.8 eV is HSE06's by our DFT code. The 4f electrons of Pr are held in the core, so any band edge, level or trapping that they would bring is left out.", "As the Fermi level rises through the gap, the defect's charge goes from 0 to −1, then −2. (0/−1) isn't settled: at a charge of 0, a further hole may well be held like the one before it, but this method can't show by how much. (−1/−2) lies 1.50 eV above the valence-band top and 4.28 eV below the conduction-band bottom. It isn't known whether the defect can turn positive.", "Counting from the valence-band top, the study from r²SCAN's energies, in the same gap, has (0/−1) not settled; (−1/−2) at 2.28 eV. That study's energy at a charge of −1 isn't plain r²SCAN's, whose self-interaction tends to spread a carrier. The trapped hole's energy is taken from its orbital, as calculated in the same structure without that carrier.", "At a charge of −2, it has 8 O at 2.40 to 2.86 Å, where Pr had 9 O at 2.40 to 2.77 Å (of which 1 O is now 3.04 Å away). At a charge of −1, with one unpaired electron and 75% of the atoms' spin on one O, it has 7 O at 2.31 to 2.78 Å, where Pr had 9 O at 2.40 to 2.77 Å (of which 2 O are now 2.87 to 3.10 Å away).", "With self-interaction taken out, the study in r²SCAN traps a hole 2.28 eV from the valence-band top, at a charge of −1. Methods can differ by half an eV or more on such a carrier, even on one structure.", "HSE06 often makes so wide a gap too narrow, by a few tenths of an eV or, in the widest, by over 2 eV, so levels may lie further from one edge or both than is given, and one just inside the true gap may be missed."]}, "run_times": {"this_property": ["Our DFT code, r²SCAN single point (24 atoms, 36 k-points): 24 s on 4 vCPUs (AMD EPYC).", "Our DFT code, HSE06 single point (24 atoms, 16 k-points): 1.8 min on 16 vCPUs (AMD EPYC).", "Our DFT code, r²SCAN single point with band energies (24 atoms, 60 k-points, bands at 4 k-points): 10 s on 16 vCPUs (AMD EPYC).", "Our DFT code, r²SCAN DFPT Γ-point phonons, permittivity and Born charges with their ground state (24 atoms, 36 k-points, 4×4×4 k-mesh for the field's response in a reduced basis): 30 min on 16 vCPUs (AMD EPYC).", "pydefect, finite-size charge corrections, 45 runs: 2 to 5 s each on 4 vCPUs (AMD EPYC), summing to 2.2 min.", "Its runs, timed or not, include those on the perfect crystal, and the semilocal search for the defect's structures."]}}